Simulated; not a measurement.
{"formula": "Pb3ZrTi2O9", "space_group": "Cm", "property": "point defect", "of": {"defect": "Ti on Zr's site"}, "method": {"name": "HSE06 supercell at one k-point, with the atoms held where r²SCAN left them after a search in PBEsol, and corrected for its size", "program": "VASP 6.6.1, with our DFT code for the band gap and the permittivities, and pydefect 0.10.1 for the correction"}, "notes": ["Charges from +4 to −2 were calculated, in a supercell of 90 atoms whose images lie 10.3 Å apart. There, at one mean-value k-point, away from Γ, VASP relaxed 23 defect structures with PBEsol, and then, with r²SCAN, the best at each charge that the defect held. A relaxation stops, often at its first step in the second functional, once it is predicted to gain under 4 meV more in the first or 8 meV in the second, and that gain is counted. One that runs out of steps may have up to 50 meV left. The size correction (after Kumagai and Oba) uses a static permittivity of 22 to 172 by axis.", "An electron that might trap itself beside it wasn't sought.", "The remaining notes are on the crystal's structure and ground state.", "The gap in r²SCAN is typically 20 to 30% too narrow, by our tests."], "caution": "Some of these results are doubtful; see the notes after them.", "values": {"stable_charges": null, "transition_levels": null}, "structure": {"cell": {"a": 10.277, "b": 5.603, "c": 7.035, "beta": 85.87}, "sites": [["Pb", "2a", 0, 0, 0], ["Pb", "2a", 0.3346, 0, 0.3257], ["Pb", "2a", 0.6577, 0, 0.6918], ["Zr", "2a", 0.976, 0, 0.4957], ["Ti", "2a", 0.3055, 0, 0.8242], ["Ti", "2a", 0.6511, 0, 0.1651], ["O", "2a", 0.1192, 0, 0.6615], ["O", "2a", 0.4409, 0, -0.0332], ["O", "2a", 0.7878, 0, 0.3039], ["O", "4b", 0.0345, 0.2623, 0.297], ["O", "4b", 0.1962, 0.2527, -0.0254], ["O", "4b", 0.358, 0.2449, 0.6414]], "relaxed_in": "r²SCAN", "starting_structure": "a calculated one from the Materials Project"}, "ground_state": {"method": "r²SCAN", "program": "our DFT code", "energy_above_hull_meV_per_atom": 20, "magnetic_order": "none"}, "notes_on_the_results": {"notes": ["VASP then ran HSE06 on seven of the defect's structures and on the perfect cell, with the atoms held. Those are the states that were stable in r²SCAN or might become so, with any other spin that lay lowest in PBEsol but that neither of the two could hold, and the hybrid hasn't tested any other charge. The valence-band top is the perfect cell's highest level, moved by r²SCAN's step from its k-point to the true top, and the gap of 3.4 eV is HSE06's by our DFT code. These values leave out spin–orbit coupling, which narrows the ground state's gap by 0.03 eV.", "Its levels in HSE06 aren't settled, since not every run finished soundly.", "Counting from the valence-band top, the study from r²SCAN's energies, in the same gap, has (+4/0) at 0.10 eV.", "These further numbers aren't settled. By HSE06's own states, at +4, +3, +2, +1, 0 and −1, (+4/0) lies 0.15 eV above the valence-band top, and (0/−1) lies 0.24 eV below the conduction-band bottom."], "on_the_method": {"known_error": "This sort of defect wasn't checked systematically, but donors' levels deeper than 0.1 eV were 0.3 eV from measured ones on average, and anion vacancies' 0.5 eV."}}, "run_times": {"this_property": ["Our DFT code, r²SCAN single point (15 atoms, 48 k-points): 14 s on 4 vCPUs (Intel Xeon).", "Our DFT code, HSE06 single point with band energies (15 atoms, 48 k-points, bands at 4 k-points): 63 s on 16 vCPUs (AMD EPYC).", "Our DFT code, r²SCAN single point with band energies (15 atoms, 90 k-points, bands at 4 k-points): 22 s on 4 vCPUs (Intel Xeon).", "Our DFT code, r²SCAN DFPT Γ-point phonons, permittivity and Born charges with their ground state (15 atoms, 48 k-points, further k-points of its own for the field's response): 40 s on 16 vCPUs (AMD EPYC).", "Our DFT code, r²SCAN DFPT Γ-point phonons with their ground state (15 atoms, 240 k-points): 98 s on 16 vCPUs (AMD EPYC).", "pydefect, finite-size charge corrections, 34 runs: 2 to 13 s each on 4 vCPUs (AMD EPYC), summing to 2.0 min.", "Its runs, timed or not, include those on the perfect crystal, and the semilocal search for the defect's structures."]}}